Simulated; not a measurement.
{"formula": "SbAs3Se6", "space_group": "P2_1/m", "property": "point defect", "of": {"defect": "As on Sb's site"}, "method": {"name": "DD-RSH-CAM supercell at one k-point, with the atoms held where r²SCAN+rVV10 left them after a search in PBEsol, and corrected for its size", "program": "VASP 6.6.1, with our DFT code for the band gap and the permittivities, and pydefect 0.10.1 for the correction", "known_error": "This sort of defect wasn't checked systematically, but donors' levels deeper than 0.1 eV were 0.4 eV from measured ones on average, and anion vacancies' 0.2 eV."}, "notes": ["Charges from +2 to −2 were calculated, in a supercell of 60 atoms whose images lie 11.4 Å apart. There, at one mean-value k-point, away from Γ, VASP relaxed 14 defect structures with PBEsol, and then, with r²SCAN+rVV10, the best at each charge that the defect held. A relaxation stops, often at its first step in the second functional, once it is predicted to gain under 4 meV more in the first or 8 meV in the second, and that gain is counted. One that runs out of steps may have up to 50 meV left. The size correction (after Kumagai and Oba) uses a static permittivity of 16 to 118 by axis.", "An electron that might trap itself beside it wasn't sought. Only the nearest neighbours are listed, so longer bonds may be left out.", "The remaining notes are on the crystal's structure and ground state.", "Without spin–orbit coupling, a narrow gap in r²SCAN+rVV10 of a compound of Sb, Te, Hg or Tl can be too wide as well as too narrow."], "caution": "Some of these results are doubtful; see the notes after them.", "structure": {"cell": {"a": 11.642, "b": 3.809, "c": 12.126, "beta": 107.32}, "sites": [["Sb", "2e", 0.1679, 0.25, 0.4781], ["As", "2e", 0.3645, 0.25, 0.947], ["As", "2e", 0.5882, 0.25, 0.6299], ["As", "2e", 0.9143, 0.25, 0.1488], ["Se", "2e", 0.14, 0.25, 0.9928], ["Se", "2e", 0.2532, 0.25, 0.2959], ["Se", "2e", 0.5602, 0.25, 0.8944], ["Se", "2e", 0.6041, 0.25, 0.437], ["Se", "2e", 0.7385, 0.25, 0.2149], ["Se", "2e", 0.984, 0.25, 0.6312]], "relaxed_in": "r²SCAN+rVV10", "starting_structure": "a calculated one from the Alexandria database"}, "values": {"host_band_gap_eV": 0.88, "stable_charges": [0], "transition_levels": []}, "ground_state": {"method": "r²SCAN+rVV10", "program": "our DFT code", "energy_above_hull_meV_per_atom": 27, "magnetic_order": "none"}, "notes_on_the_results": {"notes": ["VASP then ran DD-RSH-CAM on two of the defect's structures and on the perfect cell, with the atoms held. Those are the states that were stable in r²SCAN or might become so, and the hybrid hasn't tested any other charge. The valence-band top is the perfect cell's highest level, moved by r²SCAN's step from its k-point to the true top, and the gap of 0.9 eV is DD-RSH-CAM's by our DFT code. These values leave out spin–orbit coupling, which narrows the ground state's gap by 0.02 eV. DD-RSH-CAM's share of exact exchange falls from 100% at short range to 6% at long range, which is the inverse of the crystal's electronic permittivity, and is half way between at 0.4 Å.", "The defect is neutral at every Fermi level, with no level found in the gap. No positive state was found to be stable in the gap. No negative state was found to be stable in the gap (though −2 misses by only 0.01 eV).", "Counting from the valence-band top, the study from r²SCAN+rVV10's energies, in HSE06's gap of 0.9 eV, has (0/−2) unsettled at 0.87 eV.", "At a charge of 0, it has 6 Se at 2.45 to 3.34 Å, where Sb had 6 Se at 2.67 to 3.22 Å, and lies 0.3 Å off the site."]}, "run_times": {"this_property": ["Our DFT code, r²SCAN DFPT permittivity and Born charges with their ground state (20 atoms, 72 k-points, further k-points of its own for the field's response): 14 s on one H100 GPU.", "Our DFT code, RPA@r²SCAN dielectric matrix at one q-point with its ground state (20 atoms, 2 k-points, 2,141 empty bands, 100 eV screening cutoff): 77 s on 16 vCPUs (AMD EPYC).", "Our DFT code, DD-RSH-CAM single point (20 atoms, 36 k-points): 30 min on 32 vCPUs (AMD EPYC).", "Our DFT code, DD-RSH-CAM's screened stand-in single point with band energies (20 atoms, 36 k-points, bands at 5 k-points): 2.0 h on 32 vCPUs (AMD EPYC).", "Our DFT code, r²SCAN single point (20 atoms, 18 k-points): 13 s on 4 vCPUs (AMD EPYC).", "Our DFT code, r²SCAN single point (20 atoms, 72 k-points): 13 s on 16 vCPUs (AMD EPYC).", "Our DFT code, r²SCAN single point with band energies, 3 runs (20 atoms, 48 k-points): from 11 s (bands at 24 k-points) to 31 s (bands at 92 k-points) on 16 vCPUs (AMD EPYC), summing to 55 s.", "Our DFT code, r²SCAN single point with band energies (20 atoms, 42 k-points, bands at 4 k-points): 30 s on 4 vCPUs (AMD EPYC).", "Our DFT code, HSE06 single point with band energies (20 atoms, 36 k-points, bands at 5 k-points): 81 min on 32 vCPUs (AMD EPYC).", "Our DFT code, r²SCAN DFPT Γ-point phonons, permittivity and Born charges with their ground state (20 atoms, 72 k-points, further k-points of its own for the field's response): 9.3 min on 16 vCPUs (AMD EPYC).", "Our DFT code, r²SCAN DFPT Γ-point phonons with their ground state (20 atoms, 320 k-points): 11 min on 16 vCPUs (AMD EPYC).", "pydefect, finite-size charge corrections, 15 runs: 2 to 4 s each on 4 vCPUs, summing to 38 s.", "Its runs, timed or not, include those on the perfect crystal, and the semilocal search for the defect's structures."]}}